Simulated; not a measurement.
{"formula": "TiNi4P2", "space_group": "P4_2/mnm", "property": "Bader charges", "method": {"name": "r²SCAN, with Bader's analysis of the density", "program": "our DFT code", "known_error": "In our tests on over 100 crystals, our DFT code's and VASP's mean charges of an element differed by 0.01 e in the median, and by about 0.3 e at most, in perchlorates, where our DFT code's match a calculation with all the electrons."}, "notes": ["A Bader charge is not an oxidation state: in a salt it's usually smaller, and in an alloy it also counts how the atoms share the space.", "Our own script averages the atoms' charges, and gives any maximum of the density on a bond between two like atoms of a non-metal or metalloid to those atoms.", "Electrons between the atoms, as in an electride, count as an atom's unless the density has a maximum there."], "caution": "The crystal's structure or ground state is in some doubt; see the notes after the results.", "structure": {"cell": {"a": 6.785, "c": 3.506}, "sites": [["Ti", "2a", 0, 0, 0], ["Ni", "8i", 0.1694, 0.581, 0], ["P", "4f", 0.2778, 0.2778, 0]], "relaxed_in": "r²SCAN", "starting_structure": "a calculated one, made by putting other elements into a structure from the Materials Project or the Crystallography Open Database and relaxing it with the learned potential PET-OMat"}, "values": {"mean_charges_e": {"Ti": 1.54, "Ni": -0.02, "P": -0.73}, "mean_basin_volumes_Å3": {"Ti": 10.1, "Ni": 10.5, "P": 14.3}}, "ground_state": {"method": "r²SCAN", "program": "our DFT code", "energy_above_hull_meV_per_atom": 15, "magnetic_order": "ferromagnetic"}, "notes_on_the_results": {"notes": ["The remaining notes are on the crystal's structure and ground state.", "DFT often gives a metal weak moments that the real one lacks, so this one's may not be real."]}, "run_times": {"this_property": ["Our DFT code, r²SCAN single point with Bader charges (14 atoms, 576 k-points, spin-polarised): 54 s on 16 vCPUs (AMD EPYC)."]}}